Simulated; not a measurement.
{"formula": "CaPa2MoO8", "space_group": "Cmmm", "property": "effective masses", "method": {"name": "r²SCAN without spin–orbit coupling or phonons, as the bare bands' conductivity masses, averaged over each edge's carriers at 300 K", "program": "The DFT code and BoltzTraP2 26.3.1"}, "notes": ["A carrier's mass is the harmonic mean over directions.", "The distance to the next band is the least at one k-point, among the states within 0.1 eV of the edge.", "A density-of-states mass is that of one band with both spins which would hold as many carriers.", "The moments are held in their order, which a real crystal may have lost at 300 K. Another order, even of nearly the same energy, can halve or double a heavy mass.", "Values are capped at 50 mₑ. A heavier mass is only rough, and the interpolation's noise can make it far too light.", "In reality an actinide's 5f bands are much changed by spin–orbit coupling and by correlation, which are left out, so the figures for any edge that is made of them are only a rough guide.", "Coordinates of k are in the reciprocal axes of the conventional cell.", "The remaining notes are on the crystal's structure and ground state.", "Few compounds of Pa have been made, so a missing competing phase is likelier than usual.", "r²SCAN can choose the wrong magnetic order, or give one to a crystal that really has none."], "caution": "Some of these results are doubtful; see the notes after them.", "values": {"electron_mass_mₑ": 3.6, "electron_masses_by_direction_mₑ": {"along a": 2.2, "along c": 3.3, "along b": 15}, "electron_density_of_states_mass_mₑ": 2.5, "effective_density_of_conduction_states_at_300_K_per_cm3": 1e+20, "conduction_bottom_at": "zone-boundary point k = (0, 1, 0)", "distance_to_the_next_conduction_band_of_its_spin_eV": 0.7, "distance_to_the_conduction_bottom_of_the_other_spin_eV": 0.69, "hole_mass_mₑ": 3.2, "hole_masses_by_direction_mₑ": {"along a": 2.0, "along b": 2.2, "along c": "over 50"}, "hole_density_of_states_mass_mₑ": 3.0, "effective_density_of_valence_states_at_300_K_per_cm3": 1.3e+20, "valence_top_at": "zone-boundary point k = (0, 1, 0)", "distance_to_the_next_valence_band_of_its_spin_eV": 0.07, "distance_to_the_valence_top_of_the_other_spin_eV": 2.33}, "structure": {"cell": {"a": 6.952, "b": 7.021, "c": 7.019}, "sites": [["Ca", "2a", 0, 0, 0], ["Pa", "4l", 0, 0.5, 0.2534], ["Mo", "2d", 0, 0, 0.5], ["O", "4i", 0, 0.3198, 0], ["O", "4j", 0, 0.3023, 0.5], ["O", "8o", 0.1923, 0, 0.285]], "relaxed_in": "r²SCAN", "starting_structure": "a calculated one from the Alexandria database"}, "ground_state": {"method": "r²SCAN", "program": "dft", "energy_above_hull_meV_per_atom": 175, "magnetic_order": "ferromagnetic", "kind_of_order_is_decided_in_this_method": false}, "notes_on_the_results": {"notes": ["Holes, whose edge lies at the zone-boundary point k = (0, 1, 0): 2.05 mₑ along a, 2.19 along b and 200 along c, with a harmonic mean of 3.16. Their density-of-states mass, that of one band with both spins which would hold as many carriers as all their valleys do, is 2.96 mₑ. At the edge's own wavevector, the next band of its spin lies 0.18 eV lower. Among the states within 0.1 eV of the edge, that vertical distance falls to about 0.07 eV. The other spin's edge lies about 2.33 eV lower.", "The gap of these bands, 0.36 eV, is well under HSE06's, 1.68, but HSE06 can overstate the gaps of such compounds, so either may be the nearer.", "The real crystal may be a metal, without these band edges.", "The remaining notes are on the crystal's structure and ground state.", "The magnetic order is undecided, since the lowest states are too close to rank with confidence.", "The gap depends on the order: in r²SCAN and on the same k-points, another state, with opposed spins and no net moment, has a gap that is 0.29 eV wider.", "Without a U, the gap in r²SCAN of a compound with moments on an open d shell can be several times too narrow."], "on_the_method": {"known_error": "We have no test on magnets or on bands as narrow as its electrons' and holes', whose masses depend strongly on the functional, and whose real carriers often hop as small polarons."}}, "run_times": {"this_property": ["r²SCAN single point with band energies, 5 runs (12 atoms, 256 k-points, spin-polarised): from 11 s (bands at 62 k-points) to 28 s (bands at 320 k-points) on 16 vCPUs, summing to 83 s.", "BoltzTraP2, band interpolation and Boltzmann transport (12 atoms, 3 bands, 314 irreducible k-points): 5 s on 4 vCPUs (AMD EPYC).", "Together these used 22 vCPU-minutes."]}}